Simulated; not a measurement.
{"material": "amorphous Si₅₃Al₄₇ oxynitride with 24% N", "family": "silicate glasses and oxynitrides", "design": {"base": "Si", "second": "Al", "second_percent": 47, "third": null, "third_percent": 0, "fourth": null, "fourth_percent": 0, "nitrogen": 24}, "nominal_atomic_percent": {"Al": 18.25, "N": 14.68, "O": 46.5, "Si": 20.58}, "method": "One cell of this glass, which learned potentials quenched from the melt and DFT then relaxed. One cell's values scatter about the glass's. Springs kept the hot anions from pairing. So fast a quench leaves more disorder than a real glass has, and the composition may really crystallise or unmix. VASP then calculated the cells in r²SCAN+rVV10 at one k-point, without spin. A cell counts as relaxed if no force is over 0.15 eV/Å. A learned potential proposes how the ions follow a strain or a field, and directions in which it slides are pinned. That can leave one cell's modulus a fifth too high. The moduli are Voigt's averages, an upper bound. Neighbours are counted within 1.32 times the cation's usual distance to its three nearest anions, and their means are over the cations. The mean bond length averages each kind of bond's median. The formation energy is from the elements' crystals and molecules, whose runs had their own cutoff and k-meshes, with no correction. The electrons' responses are plain r²SCAN's. The spectrum is of independent electrons on a finer mesh, with the empty bands raised by HSE06's shift. Tauc's line is fitted where α is 30,000 to 200,000 per cm, and no gap is given where it ends well below the cells' lowest transitions. The index is at 633 nm, from ε∞ in a finite field, with that spectrum's dispersion.", "check_against_measurements": {"summary": "Against measurements on dense films and bulk glasses of oxides and oxynitrides, this method's mean error, and its root-mean-square error in a change, were: density 1% low and 5% (45 cases); Young's modulus 18% low and 21% (29 cases); index 1% high and 3% (34 cases); dielectric constant κ 3% low and 37% (76 cases); Tauc gap 13% low and 23% (31 cases, and 1 with no value). Over amorphous materials of all sorts, they were 1% high and 2% for 50 bond lengths, and 1% high and 13% for 53 coordination numbers. No formation energy or thermal conductivity was compared.", "properties": {"density": {"bar": "met", "least_change_taken_as_resolved": "12%"}, "Young's modulus": {"bar": "missed, with an error in a change of 21% (23% among films), against a bar of 11% and 64% for predicting no change", "least_change_taken_as_resolved": "26%"}, "refractive index": {"bar": "missed, with an error in a change of 4.1% among films, against a bar of 3.5% and 19% for predicting no change", "least_change_taken_as_resolved": "7%"}, "dielectric constant κ": {"bar": "missed, with an error in a change of 37% (45% among films), against a bar of 15% and 90% for predicting no change", "least_change_taken_as_resolved": "45%"}, "Tauc gap": {"bar": "missed, with an error in a change of 23%, against a bar of 9% and 39% for predicting no change", "least_change_taken_as_resolved": "26%"}, "mean bond length": {"bar": "missed, with an error in a change of 2.7% among films, against a bar of 2% and 22% for predicting no change", "least_change_taken_as_resolved": "4%"}, "mean coordination number": {"bar": "missed, with an error in a change of 13% (15% among films), against a bar of 10% and 69% for predicting no change", "least_change_taken_as_resolved": "17%"}}}, "atoms_in_the_cell": {"Al": 19, "N": 15, "O": 48, "Si": 21}, "density_g_per_cm3": 2.845, "youngs_modulus_gpa": 116.868, "mean_coordination": 4.1, "mean_bond_length_angstrom": 1.743, "formation_energy_ev_per_atom": -2.501, "static_dielectric_constant": 6.797, "refractive_index": 1.705, "tauc_gap_ev": 5.396, "bulk_modulus_gpa": 86.338, "shear_modulus_gpa": 45.852, "electronic_dielectric_constant": 2.856, "hse06_gap_between_levels_at_gamma_ev": 4.504, "failures": [], "structure_from_the_learned_potential": {"cubic_cell_side_angstrom": 10.665, "positions_angstrom": {"Al": [[6.77, 7.807, 8.117], [6.583, 8.552, 0.576], [3.645, 1.138, 0.708], [3.7, 3.509, 5.832], [2.175, 6.602, 5.503], [7.55, 2.545, 8.194], [7.899, 10.374, 9.797], [10.655, 2.332, 8.619], [8.714, 6.019, 8.283], [2.851, 0.855, 8.089], [10.152, 4.747, 0.172], [0.301, 9.946, 9.647], [8.878, 1.224, 6.205], [4.338, 8.867, 6.755], [7.711, 4.118, 2.025], [1.136, 6.14, 2.394], [5.33, 1.238, 6.298], [1.165, 5.474, 8.721], [1.337, 2.769, 2.596]], "N": [[7.046, 2.009, 6.44], [8.352, 4.2, 0.332], [6.097, 3.458, 8.999], [5.057, 2.471, 4.734], [2.116, 2.269, 0.876], [2.515, 6.939, 1.305], [1.951, 0.431, 6.341], [4.069, 2.239, 7.332], [10.275, 2.742, 10.392], [7.855, 1.484, 9.667], [5.468, 7.466, 6.878], [3.538, 5.396, 5.801], [10.648, 0.111, 0.65], [0.974, 6.718, 4.142], [1.2, 0.991, 9.117]], "O": [[7.302, 10.207, 0.936], [8.374, 5.524, 2.753], [4.688, 5.531, 8.342], [3.459, 3.668, 9.627], [9.008, 6.363, 5.176], [1.355, 4.76, 10.431], [3.345, 8.517, 3.231], [4.96, 8.333, 1.055], [3.134, 9.681, 7.99], [9.322, 9.631, 9.064], [7.807, 3.877, 4.65], [4.155, 1.232, 9.645], [1.06, 4.414, 2.33], [1.108, 5.803, 6.836], [8.44, 4.763, 7.111], [7.079, 6.189, 8.975], [6.048, 4.055, 2.423], [8.646, 10.262, 6.717], [2.331, 6.723, 9.082], [10.125, 5.757, 9.234], [7.866, 7.505, 1.019], [9.293, 2.262, 7.584], [8.026, 2.048, 1.676], [5.483, 5.492, 0.232], [10.359, 1.421, 5.275], [1.164, 10.166, 3.15], [5.22, 10.24, 6.326], [4.748, 6.311, 2.666], [8.549, 7.704, 7.626], [2.637, 8.277, 6.086], [1.274, 8.724, 10.327], [10.275, 4.099, 5.408], [9.042, 10.527, 2.894], [4.784, 1.775, 1.832], [0.521, 9.156, 7.779], [5.861, 4.571, 6.212], [3.903, 0.22, 3.745], [3.028, 10.32, 1.308], [10.572, 1.841, 2.521], [3.568, 4.307, 1.498], [0.785, 3.785, 8.015], [6.548, 0.66, 3.356], [10.316, 6.309, 1.254], [2.081, 1.945, 3.915], [9.447, 7.886, 3.146], [10.209, 8.513, 5.729], [6.721, 8.986, 9.46], [1.88, 3.14, 5.901]], "Si": [[2.585, 3.84, 0.32], [2.108, 7.449, 10.467], [5.025, 1.336, 3.35], [3.933, 7.574, 2.044], [2.801, 10.02, 2.872], [4.879, 5.852, 6.742], [8.912, 6.838, 2.021], [4.575, 2.706, 8.913], [5.866, 5.1, 9.377], [1.293, 1.532, 5.261], [0.805, 4.24, 6.442], [0.755, 1.512, 0.115], [6.484, 3.296, 5.411], [7.711, 0.504, 2.235], [1.855, 9.515, 6.886], [10.551, 0.232, 2.341], [10.132, 7.401, 4.549], [8.573, 2.528, 0.114], [8.829, 4.834, 5.529], [9.547, 9.031, 7.22], [5.001, 5.014, 1.723]]}}, "structure_relaxed_by_dft": {"cubic_cell_side_angstrom": 10.669, "positions_angstrom": {"Al": [[6.769, 7.818, 8.108], [6.586, 8.558, 0.572], [3.653, 1.139, 0.707], [3.699, 3.503, 5.828], [2.173, 6.606, 5.508], [7.544, 2.538, 8.203], [7.901, 10.379, 9.81], [10.66, 2.327, 8.624], [8.715, 6.027, 8.277], [2.85, 0.853, 8.099], [10.142, 4.758, 0.158], [0.301, 9.951, 9.645], [8.876, 1.229, 6.209], [4.336, 8.868, 6.762], [7.719, 4.119, 2.026], [1.139, 6.139, 2.401], [5.331, 1.237, 6.302], [1.159, 5.47, 8.726], [1.35, 2.769, 2.607]], "N": [[7.05, 2.014, 6.44], [8.343, 4.207, 0.322], [6.091, 3.453, 8.996], [5.061, 2.479, 4.738], [2.119, 2.271, 0.882], [2.516, 6.941, 1.311], [1.953, 0.427, 6.344], [4.059, 2.238, 7.326], [10.275, 2.743, 10.4], [7.836, 1.486, 9.683], [5.468, 7.466, 6.866], [3.531, 5.388, 5.803], [10.643, 0.105, 0.655], [0.978, 6.728, 4.142], [1.2, 0.991, 9.131]], "O": [[7.31, 10.213, 0.947], [8.383, 5.528, 2.751], [4.686, 5.526, 8.342], [3.433, 3.671, 9.612], [9.016, 6.371, 5.179], [1.338, 4.761, 10.44], [3.362, 8.521, 3.238], [4.96, 8.327, 1.043], [3.137, 9.683, 7.994], [9.321, 9.649, 9.055], [7.817, 3.875, 4.646], [4.143, 1.24, 9.644], [1.088, 4.415, 2.356], [1.102, 5.809, 6.841], [8.45, 4.764, 7.111], [7.078, 6.193, 8.959], [6.056, 4.053, 2.421], [8.644, 10.265, 6.7], [2.329, 6.714, 9.092], [10.124, 5.763, 9.232], [7.878, 7.518, 1.011], [9.289, 2.255, 7.601], [8.037, 2.053, 1.687], [5.492, 5.498, 0.224], [10.355, 1.431, 5.277], [1.169, 10.162, 3.162], [5.235, 10.243, 6.358], [4.75, 6.31, 2.667], [8.553, 7.71, 7.628], [2.64, 8.276, 6.092], [1.267, 8.723, 10.326], [10.286, 4.103, 5.401], [9.048, 10.539, 2.915], [4.797, 1.77, 1.829], [0.521, 9.16, 7.79], [5.869, 4.58, 6.213], [3.911, 0.222, 3.748], [3.031, 10.328, 1.312], [10.594, 1.835, 2.515], [3.582, 4.305, 1.483], [0.783, 3.785, 8.017], [6.554, 0.667, 3.365], [10.325, 6.306, 1.257], [2.091, 1.945, 3.926], [9.448, 7.897, 3.148], [10.23, 8.516, 5.739], [6.724, 8.996, 9.46], [1.882, 3.13, 5.911]], "Si": [[2.577, 3.844, 0.319], [2.099, 7.445, 10.476], [5.03, 1.346, 3.356], [3.934, 7.575, 2.044], [2.809, 10.021, 2.878], [4.876, 5.857, 6.74], [8.921, 6.846, 2.019], [4.562, 2.716, 8.905], [5.871, 5.097, 9.372], [1.29, 1.526, 5.268], [0.809, 4.241, 6.441], [0.751, 1.511, 0.131], [6.491, 3.305, 5.416], [7.719, 0.507, 2.248], [1.852, 9.515, 6.886], [10.558, 0.224, 2.347], [10.144, 7.407, 4.55], [8.569, 2.53, 0.116], [8.838, 4.837, 5.525], [9.548, 9.04, 7.227], [5.011, 5.016, 1.716]]}}, "run_times": ["melt and quench on the learned potential PET-MAD-S 1.6 (with VASP's single points, to correct its pressure), 6 runs (98 to 103 atoms): 4,310 to 7,438 s each on 4 vCPUs (AMD EPYC, Intel Xeon).", "r²SCAN+rVV10 relaxation in VASP, 6 runs (98 to 103 atoms): 182 to 308 s each on 16 vCPUs (AMD EPYC, Intel Xeon).", "r²SCAN response to a field in VASP, 4 runs (98 to 103 atoms): 466 to 1,473 s each on 16 vCPUs (AMD EPYC, Intel Xeon).", "r²SCAN+rVV10 force constants in VASP, 4 runs (98 to 103 atoms): 298 to 480 s each on 16 vCPUs (AMD EPYC).", "r²SCAN+rVV10 elastic constants in VASP, 6 runs (98 to 103 atoms): 501 to 585 s each on 16 vCPUs (AMD EPYC, Intel Xeon).", "HSE06 levels in VASP, 4 runs (98 to 103 atoms): 69 to 133 s each on 16 vCPUs (AMD EPYC, Intel Xeon).", "r²SCAN optical spectrum in VASP, 4 runs (98 to 103 atoms): 308 to 698 s each on 16 vCPUs (AMD EPYC, Intel Xeon)."]}